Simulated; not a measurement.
{"material": "amorphous SiO₂/largely crystalline HfO₂ with an oxide layer of 50% Dy and 50% Zr, at 3.6×10¹⁴ cations/cm²", "family": "thinner and thicker dipole layers between amorphous silica and largely crystalline hafnia", "design": {"dopant": "Dy", "codopant": "Zr", "share": 50, "cations": 4}, "added_cations_1e14_per_cm2": {"Dy": 1.81, "Zr": 1.81}, "method": "Learned potentials made this structure. NEP89 quenched the two films, and PET-MAD relaxed them, and then, with every mass set to 25 u, melted the middle of the stack at 5000 K, held it at 3200 K for 4.5 ps, cooled it to 1400 K in 9 ps and then to 100 K, and relaxed it. r²SCAN in our DFT code at 500 eV (PAW, Γ point, dipole correction) then relaxed it for up to 12 steps, towards 0.12 eV/Å. Atoms tagged 0 stayed where the potentials put them, and those tagged 2 moved as one body. The undoped stacks' and crystalline oxides' values were calculated beforehand in our DFT code, with the same PAW files. A threshold shift is the vacuum step of a blank, which is the same stack with a layer of HfO₂, less this stack's. The learned potential is poor for open 4f shells, so it melted Y in place of Dy, and only the DFT relaxation tells the two apart. There Dy is trivalent, with its 4f electrons held in the core, so their levels are left out of the gap. The blank's layer has as many cations as this one. What HSE06 adds to the blank is taken from a blank with eight. No cell was tested for whether bonds still join the silica to the hafnia.", "check_against_measurements": "At this dose the method failed its check. With La, Al and Y, mean shifts from the blank were 0.165 V off, where predicting no shift gives 0.166, though the three came out in the measured order. From the stack with no layer, which wasn't the check's zero, they were 0.05 V off. The measured values were interpolated or scaled from other doses, and the other elements and quantities are unchecked at this one. Measured with Dy alone, in other stacks: about −0.25 V from a 1 nm cap, of which an unknown share reached the interface (Van Elshocht et al., Journal of Vacuum Science and Technology B 27, 209, 2009). No measured shift was compared for Zr.", "limits": "There is no silicon channel, gate metal or fixed charge, and the layer was put at the interface by hand. The potentials have no explicit long-range electrostatics. PET-MAD's energies favour large dipoles more than r²SCAN's do, so it probably exaggerates differences between layers. The slab's free faces can set its gap. The melt's height is fixed by an assumed volume for each oxide, which the added thickness mostly repeats.", "note": "This is one small glass. Its step scatters from glass to glass by 0.6 to 1.2 V, depending on the layer, so only the mean of many is a prediction. A state's shares are as our DFT code divides it among the atoms, and another division would give other shares.", "caution": "Some of these results are doubtful; see the notes after them.", "zero_of_the_shifts": "The blank only adds HfO₂ to HfO₂, which should shift nothing, yet its vacuum step lies 0.21 ± 0.05 V from that of the stack with no layer, for an unknown cause. So the zero of these shifts is unsure by about that much, and those from the blank were mostly more negative than the measured ones. This layer's mean shift is negative from the blank and positive from the stack with no layer, so the calculation doesn't show which way it moves a threshold.", "threshold_shift_of_all_cells_V": {"mean": -0.064, "standard_error": 0.065, "cells": 128, "mean_from_the_stack_with_no_layer": 0.15}, "r2SCAN": {"vacuum_step_hafnia_less_silica_eV": -1.079, "slab_gap_eV": 4.388, "highest_filled_state_shares": {"O": 0.95, "Si": 0.02, "Hf": 0.03, "Zr": 0.0, "Dy": 0.0}, "lowest_empty_state_shares": {"O": 0.39, "Si": 0.0, "Hf": 0.58, "Zr": 0.02, "Dy": 0.0}, "threshold_shift_V": -0.803, "largest_force_left_eV_per_angstrom": 0.057, "dopants": {"Dy": {"effective_coordination_number": 5.14, "oxygen_bond_angstrom": 2.239, "share_of_its_oxygens_on_Si": 0.36, "share_of_its_oxygens_on_Hf": 0.64}, "Zr": {"effective_coordination_number": 5.01, "oxygen_bond_angstrom": 2.075, "share_of_its_oxygens_on_Si": 0.27, "share_of_its_oxygens_on_Hf": 0.73}}, "Si_O_Si_bridges": 44, "oxygens_on_one_Si": 8, "O_O_bonds": 0}, "structure_from_the_learned_potentials": {"cell_angstrom": [10.5, 10.5, 28.0], "elements": "O O Si O O O O Si O O O Si O O O Si O Si Si O O O O O O O Si O Si Si O O O Si O O Si O Si O Si O O O O Si O O Si O Si O O O O Si O O Si O O Si Si O O Si Si O Si Si O O O Hf O Hf O Hf Hf Hf Hf Hf O O O O O Hf O O O O O O O Hf O Hf O Hf O Hf O O Hf O Hf O Hf O O O Hf O O O O Hf O O O O O Hf O Hf Hf O O O Hf O Hf O O O O Hf O Hf O O O O Zr Dy Dy O O O O O Zr O O", "tags": "01110110011110011111010011011001010100000110011000001100011110110000110111122212122222121112121122212221112212111122212212121121121111112222212111111111111", "positions_angstrom": [[8.967, 6.445, 8.332], [0.135, 8.336, 15.194], [2.1, 2.713, 11.716], [5.026, 6.587, 10.02], [9.405, 0.626, 8.218], [7.295, 4.256, 12.227], [9.205, 4.969, 10.458], [9.169, 3.607, 6.463], [5.308, 5.463, 5.504], [4.387, 3.514, 14.585], [8.834, 1.611, 16.752], [7.45, 7.526, 11.909], [3.45, 7.57, 11.813], [7.286, 8.563, 8.096], [1.901, 3.538, 7.745], [0.784, 0.148, 11.944], [8.439, 0.343, 10.721], [2.019, 4.332, 9.132], [9.595, 10.419, 9.638], [2.822, 9.367, 9.788], [4.008, 9.13, 7.585], [3.6, 4.7, 9.278], [6.119, 5.39, 7.937], [0.86, 5.498, 9.005], [4.539, 10.048, 11.514], [9.97, 10.138, 12.729], [3.455, 10.267, 8.58], [9.862, 4.104, 12.824], [3.228, 9.119, 11.34], [6.698, 5.622, 6.385], [3.082, 10.198, 5.423], [0.501, 0.252, 10.345], [2.336, 0.606, 7.756], [8.418, 10.416, 12.298], [7.866, 4.524, 6.038], [1.1, 1.646, 12.405], [9.377, 0.523, 6.591], [7.292, 7.122, 6.029], [1.704, 3.716, 6.142], [3.676, 7.601, 5.289], [1.979, 0.696, 6.162], [1.953, 9.568, 12.259], [5.991, 7.098, 12.382], [3.804, 6.419, 7.469], [4.608, 0.813, 9.103], [3.565, 4.54, 13.612], [5.937, 1.751, 11.456], [8.884, 2.026, 6.139], [8.414, 7.812, 9.006], [9.402, 3.874, 8.048], [4.685, 5.792, 8.66], [0.396, 0.261, 6.014], [1.531, 3.455, 10.397], [2.345, 3.762, 12.901], [2.661, 4.949, 5.58], [9.754, 5.168, 8.953], [0.123, 4.007, 5.781], [8.6, 6.54, 12.588], [10.054, 4.506, 14.397], [4.419, 5.074, 12.289], [7.628, 7.397, 10.338], [7.172, 8.71, 6.462], [8.715, 4.889, 11.99], [3.377, 1.881, 11.211], [8.358, 9.813, 6.093], [4.127, 9.036, 5.968], [3.829, 6.07, 5.886], [2.122, 2.226, 5.586], [4.7, 6.523, 11.615], [4.707, 1.038, 10.785], [5.762, 9.239, 5.796], [9.609, 8.814, 9.38], [0.242, 1.726, 18.616], [7.28, 3.141, 17.301], [6.758, 2.144, 15.478], [3.834, 9.407, 21.176], [0.333, 5.526, 22.656], [2.081, 1.571, 22.279], [9.051, 7.086, 14.816], [7.33, 4.163, 21.186], [5.58, 5.89, 18.552], [2.083, 6.823, 22.284], [9.072, 5.573, 20.704], [7.334, 7.971, 22.711], [9.07, 0.322, 20.693], [0.332, 7.969, 22.707], [5.136, 2.145, 17.68], [0.332, 4.16, 21.181], [7.407, 1.745, 18.818], [9.083, 4.143, 17.333], [8.591, 5.093, 14.89], [5.585, 8.293, 20.895], [9.071, 9.679, 17.092], [2.081, 5.572, 20.701], [0.314, 6.964, 18.726], [0.3, 8.443, 17.298], [7.33, 2.718, 22.709], [7.332, 9.409, 21.176], [9.079, 3.047, 20.892], [9.079, 5.703, 18.611], [9.081, 8.293, 20.892], [0.331, 9.408, 21.178], [7.326, 0.276, 22.65], [0.435, 4.445, 19.026], [7.374, 8.322, 17.323], [1.977, 7.208, 16.78], [9.078, 1.572, 22.278], [5.58, 3.046, 20.895], [1.962, 0.548, 18.554], [5.583, 5.575, 20.702], [1.832, 9.787, 17.086], [5.716, 4.581, 16.961], [0.526, 3.26, 17.255], [3.125, 5.803, 14.453], [3.834, 0.273, 22.649], [2.084, 3.043, 20.889], [0.332, 2.716, 22.702], [9.088, 0.561, 18.585], [5.579, 0.323, 20.691], [3.832, 7.968, 22.706], [7.41, 6.916, 18.834], [2.082, 8.293, 20.892], [0.338, 5.953, 14.368], [5.584, 6.822, 22.289], [7.329, 9.631, 19.051], [3.924, 3.53, 16.906], [5.58, 1.569, 22.279], [9.041, 7.013, 16.887], [7.252, 4.426, 19.057], [0.324, 0.276, 22.649], [5.749, 0.529, 18.611], [0.275, 9.704, 19.066], [2.116, 5.882, 18.552], [7.732, 8.597, 15.205], [3.783, 7.001, 18.744], [2.416, 2.1, 17.334], [7.329, 5.526, 22.666], [9.081, 6.823, 22.288], [3.829, 2.715, 22.708], [3.832, 4.16, 21.183], [2.079, 0.32, 20.696], [2.105, 4.577, 16.981], [3.832, 5.525, 22.658], [5.667, 7.363, 17.051], [1.986, 7.406, 14.707], [3.827, 8.569, 17.02], [6.323, 2.75, 13.313], [3.886, 10.102, 18.853], [7.686, 9.0, 12.441], [3.396, 8.639, 14.943], [6.244, 10.14, 16.806], [3.856, 4.426, 18.889], [7.774, 0.389, 15.526], [7.8, 0.872, 13.453], [0.219, 3.354, 15.278]]}, "structure_after_r2SCAN": {"cell_angstrom": [10.5, 10.5, 28.0], "elements": "O O Si O O O O Si O O O Si O O O Si O Si Si O O O O O O O Si O Si Si O O O Si O O Si O Si O Si O O O O Si O O Si O Si O O O O Si O O Si O O Si Si O O Si Si O Si Si O O O Hf O Hf O Hf Hf Hf Hf Hf O O O O O Hf O O O O O O O Hf O Hf O Hf O Hf O O Hf O Hf O Hf O O O Hf O O O O Hf O O O O O Hf O Hf Hf O O O Hf O Hf O O O O Hf O Hf O O O O Zr Dy Dy O O O O O Zr O O", "tags": "01110110011110011111010011011001010100000110011000001100011110110000110111122212122222121112121122212221112212111122212212121121121111112222212111111111111", "positions_angstrom": [[8.967, 6.445, 8.332], [0.858, 8.864, 14.952], [2.177, 2.728, 11.742], [5.008, 6.682, 9.968], [9.405, 0.626, 8.218], [7.532, 4.505, 12.393], [9.214, 5.014, 10.452], [9.169, 3.607, 6.463], [5.308, 5.463, 5.504], [4.723, 3.771, 14.51], [9.522, 2.236, 16.502], [7.499, 7.666, 11.896], [3.559, 7.651, 11.882], [7.286, 8.563, 8.096], [1.901, 3.538, 7.745], [0.86, 0.166, 11.929], [8.533, 0.417, 10.661], [2.026, 4.339, 9.135], [9.672, 10.412, 9.613], [2.868, 9.362, 9.807], [4.008, 9.13, 7.585], [3.61, 4.707, 9.279], [6.119, 5.39, 7.937], [0.86, 5.498, 9.005], [4.667, 10.089, 11.478], [10.025, 10.07, 12.651], [3.455, 10.267, 8.58], [10.187, 4.48, 12.769], [3.344, 9.188, 11.34], [6.698, 5.622, 6.385], [3.082, 10.198, 5.423], [0.588, 0.229, 10.326], [2.336, 0.606, 7.756], [8.482, 10.505, 12.224], [7.866, 4.524, 6.038], [1.118, 1.679, 12.411], [9.377, 0.523, 6.591], [7.292, 7.122, 6.029], [1.704, 3.716, 6.142], [3.676, 7.601, 5.289], [1.979, 0.696, 6.162], [2.078, 9.634, 12.289], [6.077, 7.137, 12.38], [3.804, 6.419, 7.469], [4.608, 0.813, 9.103], [3.775, 4.666, 13.514], [5.981, 1.886, 11.359], [8.884, 2.026, 6.139], [8.414, 7.812, 9.006], [9.402, 3.874, 8.048], [4.685, 5.792, 8.66], [0.396, 0.261, 6.014], [1.588, 3.484, 10.436], [2.584, 3.747, 12.915], [2.661, 4.949, 5.58], [9.754, 5.168, 8.953], [0.123, 4.007, 5.781], [8.789, 6.824, 12.487], [10.628, 5.117, 14.208], [4.554, 5.089, 12.113], [7.595, 7.454, 10.326], [7.172, 8.71, 6.462], [8.918, 5.148, 12.026], [3.38, 1.812, 11.208], [8.358, 9.813, 6.093], [4.127, 9.036, 5.968], [3.829, 6.07, 5.886], [2.122, 2.226, 5.586], [4.802, 6.59, 11.574], [4.77, 1.088, 10.755], [5.762, 9.239, 5.796], [9.63, 8.804, 9.375], [0.968, 2.327, 18.386], [7.99, 3.751, 17.061], [7.396, 2.701, 15.269], [4.573, 10.066, 20.931], [1.072, 6.184, 22.41], [2.82, 2.229, 22.034], [9.701, 7.716, 14.575], [8.069, 4.822, 20.941], [6.299, 6.49, 18.294], [2.822, 7.481, 22.039], [9.811, 6.232, 20.459], [8.073, 8.629, 22.465], [9.809, 0.981, 20.447], [1.071, 8.627, 22.461], [5.85, 2.756, 17.498], [1.071, 4.818, 20.936], [8.129, 2.36, 18.577], [9.809, 4.732, 17.174], [9.261, 5.751, 14.851], [6.324, 8.951, 20.65], [9.794, 10.302, 16.834], [2.82, 6.231, 20.455], [1.038, 7.594, 18.483], [1.039, 9.045, 17.031], [8.069, 3.376, 22.463], [8.071, 10.067, 20.931], [9.818, 3.705, 20.647], [9.804, 6.337, 18.371], [9.82, 8.951, 20.647], [1.07, 10.066, 20.932], [8.066, 0.934, 22.405], [1.168, 5.083, 18.804], [8.097, 8.924, 17.126], [2.68, 7.776, 16.511], [9.817, 2.231, 22.033], [6.319, 3.705, 20.649], [2.691, 1.118, 18.301], [6.322, 6.233, 20.457], [2.579, 10.378, 16.8], [6.394, 5.173, 16.694], [1.25, 3.881, 17.075], [3.461, 6.024, 14.258], [4.572, 0.932, 22.404], [2.823, 3.702, 20.644], [1.071, 3.375, 22.456], [9.813, 1.188, 18.333], [6.318, 0.982, 20.445], [4.572, 8.626, 22.461], [8.132, 7.541, 18.622], [2.821, 8.952, 20.647], [0.861, 6.557, 13.847], [6.323, 7.48, 22.043], [8.071, 10.26, 18.81], [4.609, 4.1, 16.717], [6.319, 2.227, 22.034], [9.756, 7.65, 16.659], [7.946, 5.058, 18.798], [1.063, 0.934, 22.404], [6.46, 1.137, 18.381], [1.014, 10.318, 18.802], [2.843, 6.519, 18.316], [8.42, 9.227, 14.989], [4.514, 7.634, 18.447], [3.127, 2.688, 17.132], [8.068, 6.185, 22.421], [9.82, 7.482, 22.043], [4.568, 3.374, 22.463], [4.571, 4.818, 20.938], [2.818, 0.979, 20.451], [2.827, 5.174, 16.802], [4.571, 6.184, 22.413], [6.416, 7.953, 16.79], [2.629, 7.847, 14.376], [4.537, 9.125, 16.686], [6.504, 2.92, 13.206], [4.608, 10.692, 18.607], [7.599, 9.183, 12.365], [4.113, 9.002, 14.587], [6.923, 10.724, 16.586], [4.591, 5.066, 18.689], [8.43, 0.946, 15.34], [8.035, 1.142, 13.268], [0.927, 4.077, 15.111]]}, "notes_on_the_results": {"known_limit": "Where our DFT code holds a lanthanide's 4f shell in the core, it uses pslibrary's PAW files with an added f projector. That projector was set by agreement with VASP, so a repeat in VASP isn't wholly independent. "}, "run_times": ["melt and quench of 2 cells with the learned potential PET-MAD, 64 runs (155 atoms): 1,913 to 5,503 s each on 4 vCPUs (AMD EPYC, Intel Xeon).", "r²SCAN relaxation in our DFT code, 128 runs (155 atoms): 96 to 713 s each on 16 vCPUs (AMD EPYC, Intel Xeon).", "HSE06 single point in our DFT code, 4 runs (155 atoms): 552 to 812 s each on 16 vCPUs (AMD EPYC)."]}